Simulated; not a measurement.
{"formula": "Si2(CN2)N2", "space_group": "Aea2", "property": "point defect", "of": {"defect": "Si on N's site", "site": ["N", "8b", 0.0286, 0.0856, 0.0551]}, "method": {"name": "HSE06 supercell at one k-point, with the atoms relaxed from where r²SCAN left them after a search in PBEsol, and corrected for its size, with r²SCAN's changes of energy in a larger supercell of 168 atoms", "program": "VASP 6.6.1, with our DFT code for the band gap and the permittivities, and pydefect 0.10.1 for the correction", "known_error": "This sort of defect wasn't checked systematically, but donors' levels deeper than 0.1 eV were 0.3 eV from measured ones on average, and anion vacancies' 0.5 eV; it binds localised holes less deeply than our study in r²SCAN, by up to 2 eV in the widest gaps; those tests had no larger supercell and no relaxation in the hybrid."}, "notes": ["The remaining notes are on the crystal's structure and ground state.", "The gap in r²SCAN is typically 20 to 30% too narrow, by our tests."], "caution": "Some of these results are doubtful; see the notes after them.", "values": {"host_band_gap_eV": 5.79, "stable_charges": [3, 1, 0, -1], "further_charges_may_be_stable": true, "transition_levels": [{"charges": "+3/+1", "above_valence_band_eV": 1.21, "below_conduction_band_eV": 4.59}, {"charges": "+1/0", "above_valence_band_eV": 2.76, "below_conduction_band_eV": 3.03}, {"charges": "0/-1", "above_valence_band_eV": 3.69, "below_conduction_band_eV": 2.1}], "capture_of_a_carrier": {"charge_before": 0, "captures": "electron", "zero_phonon_line_eV": 2.1, "relaxation_energy_eV": 0.69, "mean_phonon_energy_meV": 118, "huang_rhys_factor": null, "classical_barrier_to_nonradiative_capture_eV": 0.73, "emission_peak_if_radiative_eV": 1.42, "emission_width_at_300_K_eV": 0.68}}, "structure": {"cell": {"a": 5.469, "b": 13.925, "c": 4.85}, "sites": [["Si", "8b", 0.0971, 0.2023, 0], ["C", "4a", 0, 0, 0.0489], ["N", "8b", 0.0286, 0.0856, 0.0551], ["N", "8b", 0.1257, 0.2281, 0.6543]], "relaxed_in": "r²SCAN", "starting_structure": "a calculated one from the Materials Project"}, "ground_state": {"method": "r²SCAN", "program": "our DFT code", "energy_above_hull_meV_per_atom": 85, "magnetic_order": "none"}, "notes_on_the_results": {"notes": ["Charges from +3 to −1 were calculated, in a supercell of 84 atoms whose images lie 10.9 Å apart. There, at one mean-value k-point, away from Γ, VASP relaxed 56 defect structures with PBEsol, and then, with r²SCAN, the best at each charge that the defect held. A relaxation stops, often at its first step in the second functional, once it is predicted to gain under 4 meV more in the first or 8 meV in the second, and that gain is counted. One that runs out of steps may have up to 50 meV left. The size correction (after Kumagai and Oba) uses a static permittivity of 4.9 to 8.8 by axis. Each of two sites of N had its own search through the charges. The numbers here are for the site N1, on which the defect costs least in r²SCAN, to within 0.05 eV, at a charge of 0.", "VASP then relaxed the perfect cell and six of the defect's structures in HSE06, on the same lattice. The perfect cell's atoms moved by up to 0.02 Å, which gained 0.03 eV, and the defect's structures were given the same moves beforehand. The valence-band top is the perfect cell's highest level, moved by r²SCAN's step from its k-point to the true top. The gap of 5.79 eV is HSE06's by our DFT code on r²SCAN's structure, plus the 0.02 eV by which relaxing widened it at the cell's k-point.", "With r²SCAN, VASP also relaxed the states that are stable or nearly so in a larger supercell, of 168 atoms whose images lie 13.9 Å apart, and corrected them likewise. That changed their energies by +0.02 eV at +3, −0.02 eV at +2, +0.01 eV at +1, −0.02 eV at 0 and −0.03 eV at −1. HSE06 wasn't run in that cell, and its energies at those charges are given the same changes.", "As the Fermi level rises through the gap, the defect's charge seems to go from +3 to +1, then 0, then −1. (+3/+1) lies 1.21 eV above the valence-band top and 4.59 eV below the conduction-band bottom. It takes more than one electron at once (negative U), and there the charge +2 lies 0.18 eV higher. (+1/0) lies 2.76 eV above the valence-band top and 3.03 eV below the conduction-band bottom. (0/−1) lies 3.69 eV above the valence-band top and 2.10 eV below the conduction-band bottom.", "Counting from the valence-band top, the study from r²SCAN's energies, in HSE06's gap of 5.77 eV on r²SCAN's structure, has (+3/+1) at 1.15 eV; (+1/0) unsettled at 2.40 eV; (0/−1) at 3.89 eV. That study's energy at a charge of 0 isn't plain r²SCAN's, whose self-interaction tends to spread a carrier. The trapped hole's energy is taken from its orbital, as calculated in the same structure without that carrier.", "At a charge of −1, it has 1 C at 1.72 Å and 1 Si at 2.23 Å, where N had 1 C at 1.20 Å and 1 Si at 1.69 Å, and lies 1.1 Å off the site. At a charge of 0, with one unpaired electron and 82% of the atoms' spin on one Si and one N, it has 1 C at 1.76 Å and 1 Si at 2.32 Å, where N had 1 C at 1.20 Å and 1 Si at 1.69 Å, and lies 1.2 Å off the site. At a charge of +1, it has 1 C at 1.83 Å, 1 N at 1.94 Å and 1 Si at 2.32 Å, where N had 1 C at 1.20 Å and 1 Si at 1.69 Å, and lies 1.5 Å off the site. At a charge of +3, it has 2 N at 1.80 Å and 1 C at 1.85 Å, where N had 1 C at 1.20 Å and 1 Si at 1.69 Å, and lies 1.2 Å off the site, and one N atom has moved 1.0 Å towards the defect's site.", "The defect's own relaxation in HSE06 gained 0.04 eV at +3, 0.04 eV at +2, 0.04 eV at +1, 0.03 eV at 0 and 0.03 eV at −1. With self-interaction taken out, the study in r²SCAN traps a hole 3.89 eV from the valence-band top, at a charge of 0. Methods can differ by half an eV or more on such a carrier, even on one structure.", "At a charge of 0 the defect can capture an electron from the conduction-band bottom, which frees 2.10 eV. The atoms then move, by 5.0 amu^½ Å in mass-weighted distance, and give 0.69 eV to phonons, so the emission peaks at 1.42 eV. Of that relaxation, 0.26 eV is the correction for the cell's size, mostly for the ions' polarisation beyond it. The motion and its forces are only those within the cell. By the forces that set off that motion, the phonons' mean energy is 118 meV, and so the Huang–Rhys factor is 5.8. That makes the band 0.67 eV wide at half its height in the cold, and 0.68 eV at 300 K. The two states' parabolas cross 0.73 eV up, which is the classical barrier to capture without light. Any error in HSE06's gap passes into these energies. Stiff modes rule the phonons' mean energy, and far softer ones the atoms' motion, so that Huang–Rhys factor can't be trusted. In our one test, HSE06 put the emission of C in GaN 0.6 eV too low.", "The levels on the other site are only for information, and are from r²SCAN's energies in the first supercell, counted from HSE06's valence-band top. On N2 it costs 1.33 eV more in mid-gap, and has (+3/+1) at 0.71 eV; (+1/0) at 1.65 eV; (0/−1) at 2.62 eV.", "No charge more positive than +3 was calculated, though it may reach one, so a level may be missing. Only the nearest neighbours are listed, so longer bonds may be left out. An element's sites are numbered in the order in which the structure lists them.", "The study in r²SCAN has these doubts, which the hybrid hasn't tested. A separate search, for the crystal's doping limits, found this defect lower in the first supercell, with a formation energy at the valence-band top of 16.65 eV at a charge of −2 and 22.51 eV at −3, though perhaps on another site. So a stable charge or a level may be missing or wrong here.", "HSE06 often makes so wide a gap too narrow, by a few tenths of an eV or, in the widest, by over 2 eV, so levels may lie further from one edge or both than is given, and one just inside the true gap may be missed."]}, "run_times": {"this_property": ["Our DFT code, r²SCAN single point (14 atoms, 75 k-points): 8 s on 4 vCPUs (AMD EPYC).", "Our DFT code, HSE06 single point with band energies (14 atoms, 36 k-points, bands at 5 k-points): 26 s on 16 vCPUs (AMD EPYC).", "Our DFT code, r²SCAN single point with band energies (14 atoms, 144 k-points, bands at 4 k-points): 12 s on 4 vCPUs (AMD EPYC).", "Our DFT code, r²SCAN DFPT Γ-point phonons, permittivity and Born charges with their ground state (14 atoms, 75 k-points, 75-point k-mesh for the density and further k-points of its own for the field's response): 12 s on 16 vCPUs (AMD EPYC).", "pydefect, finite-size charge corrections, 72 runs: 1 to 4 s each on 4 vCPUs, summing to 2.4 min.", "Its runs, timed or not, include those on the perfect crystal, and the semilocal search for the defect's structures."]}}